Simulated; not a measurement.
{"formula": "Sc3InN", "space_group": "Pm-3m", "property": "thermal expansion", "method": {"name": "the quasi-harmonic approximation to first order (Grüneisen's relation), by finite displacements in r²SCAN", "program": "The DFT code for the forces and stresses, with our own scripts for the phonons and their sums", "known_error": "In our test of r²SCAN on 24 metals, mostly elements, the mean coefficient near 300 K was typically 10% from the measured one, and nine in ten were within 27%."}, "notes": ["The phonons are frozen waves at 2 special wavevectors, in supercells of up to 20 atoms, with the crystal pulled and pushed by up to 0.8%.", "The modes and the stiffness are kept as at 0 K, so above 300 K a real crystal's coefficient usually rises further than these do.", "The full quasi-harmonic approximation, which lets the crystal soften as it swells and here, as a simplification, takes each frequency as a straight line in the strain, is no surer than the first order.", "In our test, a finer set of wavevectors typically moved the Grüneisen parameter of a group of modes by under 0.1, but by up to 0.4, and its mean frequency by up to 6%.", "The listed modes are at the volume of 0 K, and their Grüneisen parameters are for pressure from all sides. A single mode's is less sure than a group's, above all at a low frequency.", "Left out are defects, melting and other changes of phase, and any anharmonicity beyond the modes' shift with strain.", "A mean coefficient is over the directions, and at one temperature unless a range is named. The bulk moduli are Reuss's bound. Those at 0 and 300 K are the static lattice's at those temperatures' volumes, so they have only the softening that comes from swelling. The modes are grouped by frequency, and their Grüneisen parameters are weighted by heat capacity. Those, the thermal pressures and any compliances are at the volume of 0 K with zero-point motion, and the mean coefficient is the thermal pressure over three times the modulus there.", "Wavevectors q are in the reciprocal axes of the conventional cell."], "values": {"mean_linear_expansion_at_300_K_1e-6_per_K": 8.7, "mean_linear_expansion_by_temperature_1e-6_per_K": {"100 K": 4.2, "200 K": 7.4, "300 K": 8.7, "400 K": 9.3, "500 K": 9.6, "700 K": 10.0, "1000 K": 10.2, "1300 K": 10.4}, "mean_linear_expansion_from_300_to_1000_K_1e-6_per_K": 9.8, "fully_quasi_harmonic_expansion_at_300_K_1e-6_per_K": 9.0, "electrons_part_of_expansion_1e-6_per_K": 0.1, "mean_gruneisen_parameter_at_300_K": 1.39, "mean_frequency_by_third_of_the_modes_cm-1": {"lowest": 129, "middle": 217, "highest": 392}, "gruneisen_parameter_by_third_of_the_modes": {"lowest": 1.2, "middle": 1.4, "highest": 1.6}, "part_of_mean_expansion_by_third_of_the_modes_1e-6_per_K": {"lowest": 2.8, "middle": 2.9, "highest": 2.9}, "thermal_pressure_at_300_K_MPa_per_K": 2.9, "zero_point_swelling_percent_of_volume": 0.57, "volume_at_300_K_Å3_per_atom": 17.87, "density_at_300_K_g_per_cm3": 4.9, "static_bulk_modulus_GPa": 113, "bulk_modulus_at_0_K_GPa": 110, "bulk_modulus_at_300_K_GPa": 109, "heat_capacity_at_constant_pressure_at_300_K_J_per_K_mol_atoms": 22.4, "specific_heat_at_300_K_J_per_g_K": 0.425, "electrons_part_of_heat_capacity_J_per_K_mol_atoms": 0.3, "calculated_wavevectors": [{"at": "q = (1/4, 1/4, 0)", "percent_of_zone": 50.0, "modes_as_cm-1_and_gruneisen_parameter": [[86, 1.3], [96, 1.1], [121, 1.4], [163, 1.4], [165, 1.7], [185, 1.37], [196, 1.15], [214, 1.03], [225, 1.16], [265, 1.45], [266, 0.93], [301, 1.38], [458, 2.1], [462, 1.87], [467, 1.81]]}, {"at": "q = (1/2, 1/4, 1/4)", "percent_of_zone": 50.0, "modes_as_cm-1_and_gruneisen_parameter": [[115, 1.1], [115, 1.2], [119, 1.2], [155, 0.9], [156, 1.3], [163, 1.2], [212, 1.7], [235, 1.24], [240, 1.15], [245, 1.52], [252, 1.71], [324, 1.48], [454, 1.97], [455, 1.94], [467, 1.7]]}]}, "measured": ["Measured: volume 17.60 Å³/atom (diffraction)."], "structure": {"cell": {"a": 4.455}, "sites": [["Sc", "3c", 0, 0.5, 0.5], ["In", "1a", 0, 0, 0], ["N", "1b", 0.5, 0.5, 0.5]], "relaxed_in": "r²SCAN", "starting_structure": "a measured one from the Crystallography Open Database"}, "ground_state": {"method": "r²SCAN", "program": "dft", "energy_above_hull_meV_per_atom": 0, "magnetic_order": "none"}, "notes_on_the_results": {"notes": ["The wavevectors were chosen by the learned potentials PET-OMAD and PET-MAD, which give 9.0 and 13.2 × 10⁻⁶/K for the mean coefficient, on structures that the potentials relaxed and DFT didn't. In our tests such a set typically missed a denser one's mean coefficient by 1%, and one time in ten by 4%.", "No mode at these wavevectors has a negative Grüneisen parameter.", "In DFT the crystal has no imaginary mode at the wavevectors that were calculated for these numbers, near the volume that zero-point motion gives it. The electrons are smeared by 0.25 eV, which can hide an instability that comes from states near the Fermi level. The crystal is stable throughout the zone in the learned potentials PET-OMAD, PET-MAD and PET-OMat, on structures that the potentials relaxed and DFT didn't.", "A separate calculation of its harmonic spectrum, by frozen waves, found no imaginary mode at its own wavevectors."]}, "run_times": {"this_property": ["The learned potential PET-OMAD, relaxation, and quasi-harmonic phonons in supercells (5-atom unit cell): 25 s on 4 vCPUs (Intel Xeon).", "The learned potential PET-MAD, relaxation, and quasi-harmonic phonons in supercells (5-atom unit cell): 44 s on 4 vCPUs (Intel Xeon).", "The learned potential PET-OMat, relaxation, and quasi-harmonic phonons in supercells (5-atom unit cell): 27 s on 4 vCPUs (Intel Xeon).", "r²SCAN single point, 6 runs (5 atoms, 11×11×11 k-mesh): 7 s each on 4 vCPUs (AMD EPYC), summing to 42 s.", "r²SCAN single point, 12 runs (20 atoms): from 27 s (80 k-points) to 41 s (90 k-points) on 16 vCPUs (AMD EPYC), summing to 6.7 min.", "Together these used 1.9 vCPU-hours."]}}